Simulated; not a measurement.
{"material": "amorphous Hf₆₇Al₁₈La₁₅ oxide", "nominal_atomic_percent": {"Al": 6.35, "Hf": 23.63, "La": 5.29, "O": 64.73}, "how_its_cells_were_made": "The learned potential PET-MAD-S 1.6 cooled 6 melts of about 102 atoms (starting temperature 4200 to 4500 K) at 92 to 99 K/ps, with its pressure corrected to DFT's, to 45% of their starting temperature, and then to 300 K in a few ps. VASP, in r²SCAN+rVV10 without spin, then relaxed each glass's atoms and volume at 0 K. Springs kept the hot anions from pairing. So fast a quench leaves more disorder than a real glass has, and the composition may really crystallise or unmix.", "cell": "Number 4 of 6. One cell's values scatter about the glass's.", "atoms_in_the_cell": {"Al": 6, "Hf": 24, "La": 6, "O": 66}, "structure": {"method": "A learned potential's quench, last relaxed in r²SCAN+rVV10 by our DFT code.", "cubic_cell_side_angstrom": 10.981, "positions_angstrom": {"Al": [[1.5, 0.3, 2.95], [0.69, 7.51, 9.81], [4.29, 9.61, 2.31], [2.93, 5.22, 9.89], [8.15, 5.94, 2.1], [7.46, 5.79, 8.02]], "Hf": [[9.54, 8.14, 7.78], [9.66, 5.25, 10.47], [0.48, 2.28, 4.95], [9.38, 4.78, 5.55], [3.83, 2.07, 10.11], [10.55, 7.45, 4.66], [8.41, 10.81, 9.41], [10.69, 4.29, 2.3], [7.98, 8.49, 0.54], [5.74, 5.7, 10.75], [9.43, 0.64, 2.17], [2.2, 10.16, 0.25], [9.57, 10.64, 5.52], [3.46, 7.08, 7.66], [6.36, 1.23, 7.4], [7.4, 9.31, 3.53], [4.78, 4.01, 7.81], [9.35, 2.59, 7.92], [6.12, 8.98, 6.99], [2.73, 8.73, 5.07], [0.17, 1.65, 10.66], [0.97, 10.45, 7.74], [5.28, 9.49, 10.17], [2.24, 5.19, 5.15]], "La": [[7.26, 2.75, 0.25], [5.8, 6.24, 4.7], [3.65, 1.24, 5.47], [3.48, 3.26, 2.29], [2.43, 6.85, 1.96], [7.05, 2.36, 4.27]], "O": [[3.55, 5.25, 6.72], [9.25, 0.79, 0.08], [4.7, 8.51, 8.51], [7.3, 7.5, 2.56], [0.6, 0.04, 1.31], [4.48, 7.98, 6.09], [7.59, 5.39, 9.77], [3.78, 5.5, 3.85], [5.69, 10.84, 6.08], [3.86, 8.32, 3.42], [8.99, 6.81, 0.69], [6.5, 5.15, 1.51], [3.92, 10.98, 10.25], [9.36, 6.77, 6.25], [7.51, 7.58, 7.91], [4.43, 5.9, 9.08], [6.84, 8.37, 5.22], [0.26, 0.75, 6.28], [8.65, 9.97, 7.3], [10.85, 9.09, 6.27], [2.02, 7.15, 6.18], [0.41, 8.8, 8.67], [2.97, 3.7, 9.05], [1.42, 0.2, 9.62], [7.63, 1.8, 8.96], [6.21, 7.68, 10.81], [2.03, 6.57, 9.2], [9.99, 3.33, 4.03], [10.67, 2.44, 1.52], [8.74, 9.74, 1.9], [4.79, 2.24, 3.85], [1.31, 8.32, 0.26], [9.01, 8.94, 9.81], [4.95, 2.3, 0.72], [2.64, 9.92, 6.92], [0.27, 5.51, 5.21], [1.29, 7.91, 3.77], [8.2, 0.19, 4.1], [4.51, 1.78, 8.15], [2.27, 10.54, 4.41], [10.18, 0.85, 8.7], [9.33, 8.96, 4.33], [10.54, 3.3, 6.51], [10.09, 3.31, 9.77], [6.06, 5.47, 7.07], [7.92, 1.9, 2.2], [10.25, 6.63, 9.14], [5.58, 3.76, 9.69], [1.53, 4.78, 3.02], [2.99, 10.78, 2.02], [2.16, 3.23, 5.63], [9.62, 6.04, 3.31], [7.6, 4.7, 4.56], [8.55, 4.48, 7.46], [2.12, 2.24, 0.19], [3.68, 5.33, 0.51], [10.77, 0.52, 3.8], [8.28, 1.54, 6.41], [0.4, 5.37, 0.56], [6.44, 10.41, 8.53], [6.99, 10.28, 10.9], [1.89, 1.94, 3.46], [5.73, 2.85, 6.35], [8.89, 4.43, 1.27], [3.92, 8.85, 0.7], [5.85, 10.16, 2.68]]}}, "density": {"method": "The volume that VASP's r²SCAN+rVV10 gave after the learned potential's quench.", "known_error": "It was 4% from the measured density (root mean square) in 45 oxide glasses and dense films.", "g_per_cm3": 7.94}, "thermal_conductivity": {"method": "Calculated by the harmonic theory of Allen and Feldman, in r²SCAN+rVV10 without spin, by our plane-wave PAW DFT code. That relaxed the cell's atoms again at its volume, to 0.003 eV/Å, and found its force constants by perturbation theory, at 500 eV and Γ. They were interpolated to 4×4×4 wavevectors, with the long-ranged forces of the Born charges. A mode's diffusivity sums its couplings to the others by the heat flux, and we gave that sum's delta function a Gaussian's standard deviation of 1.1 meV, which is four spacings of the lower half of the modes. The modes have Bose–Einstein statistics, and the structure is frozen at every temperature. Anharmonicity, the long free paths of sound waves, any electrons' heat and a film's interfaces are left out.", "known_error": "It usually reads low, and it failed its check on films. For about 55 bulk oxide glasses at room temperature, it gave a median 0.8 of the measured value, and 0.65 to 1.1 for eight in ten. About a quarter of those were measured as diffusivities, which we multiplied by our own heat capacities. For 19 oxide and nitride films the median was 0.8 too, but that range was 0.5 to 1.6, and it predicted the changes between one laboratory's films no better than assuming none. In–Zn and In–Ga–Zn oxides read 0.45 to 0.75, and no oxide of Hf or Zr could be checked. Other temperatures are nearly unchecked, and the cold values can be much lower still, as Si₃N₄'s was at 100 K.", "at_300_k_w_per_m_k": 0.797, "along_x_y_and_z_at_300_k_w_per_m_k": [0.769, 0.813, 0.809], "by_temperature_w_per_m_k": {"100 K": 0.383, "150 K": 0.534, "200 K": 0.651, "250 K": 0.736, "300 K": 0.797, "400 K": 0.873, "500 K": 0.915, "600 K": 0.941}}, "dielectric_response": {"method": "Perturbation theory in r²SCAN+rVV10 by our DFT code, on a shifted 2×2×2 mesh, with the ions' part from the harmonic modes at Γ. One soft mode can dominate that part in a cell.", "known_error": "These weren't themselves checked against measurements. In 356 oxide cells both constants were a median 2% above those of a method in VASP, whose static constant erred by about 25% against measured oxides. That one was 1.6 to 1.8 times too high for five of nine films with much La or Zr, and only 0.4 to 0.6 of the four highest measured constants, those of Nb₂O₅, SrTa₂O₆, LaLuO₃ and a bismuth borate.", "electronic_dielectric_constant": 4.07, "static_dielectric_constant": 18.6, "mean_born_charges_e": {"Al": 2.91, "Hf": 4.84, "La": 4.27, "O": -2.41}}, "run_times": ["r²SCAN+rVV10 relaxation, perturbation theory with a field and Allen–Feldman sums in our DFT code (102 atoms): 775 s on 16 vCPUs (AMD EPYC)."]}